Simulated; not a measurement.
{"series": "Core levels after adsorption of compounds of B on Si(100)-(2×1), with one OH and one H on each dimer, and every OH on the same side of the row", "what_changes": "the ligands", "about": "These values are gathered from the members' own records, and the series may have further members that aren't given here. A pair of members is compared in the methods that have both. The methods disagree on it if two put it in opposite orders, each by more than any stated margin, and it's otherwise too close to tell if one is within that margin. Signs are counted likewise. A percentage is null where the mean size is within the margin. Agreement between methods doesn't show that they're right.", "quantities": [{"quantity": "B 1s binding energy from the clean face's vacuum level, in eV", "methods_and_checks": ["Plane-wave PAW DFT in VASP 6.6.1, as the difference of total energies with and without a core hole, corrected on a surface for the hole's periodic images. Each functional takes the same structure, which r²SCAN+rVV10 in our DFT code relaxed, mostly from a learned potential's proposal. Each element's binding energies are tied to one measured line, so the functionals' agreement on their size shows little, and it's their changes between members that test them. The runs have a frozen core, and on our test molecules r²SCAN's 2p shifts of Al, Si, P and S were on average 6 to 7% larger than all-electron PySCF's, by up to 0.6 eV, and some metals' were off by as large a share or more. A small shift whose initial- and final-state parts nearly cancel can be off by a larger one. A member with unlike atoms of an element gives the sort that its note names. Unless the quantity names an element, that atom can be of another element from one member to the next, as the one that binds comes first. Outside metals each face has its own zero, its vacuum level, so a change of binding energy between faces includes that of their potentials, and spectra wouldn't show it as it stands. Members can differ in their site and coverage, and their own records have the known errors."], "members": [{"member": "BH3", "note": "1s of B in BH3, bonded to 3 H, and to O of the surface; its sort is unchecked against measurements", "r²SCAN": 193.47, "HSE06": 193.32, "PBEsol": 193.63}, {"member": "BF3", "note": "1s of B in BF3, bonded to 3 F, and to O of the surface; its sort is unchecked against measurements", "r²SCAN": 199.08, "HSE06": 198.98, "PBEsol": 198.9}, {"member": "BCl3", "note": "1s of B in BCl3, bonded to 3 Cl, and to O of the surface; its sort is unchecked against measurements", "r²SCAN": 197.63, "HSE06": 197.55, "PBEsol": 197.61}, {"member": "BMe3", "note": "1s of B in BMe3, bonded to 3 C, and to O of the surface; its sort is unchecked against measurements", "r²SCAN": 193.5, "HSE06": 193.38, "PBEsol": 193.69}], "agreement": {"margin": 0.1, "all methods": {"on_each_member's_sign": {"agree": 4, "disagree": 0}, "on_each_pair's_order": {"agree": 5, "disagree": 0, "too_close_to_tell": 1}}, "HSE06 against r²SCAN": {"on_each_member's_sign": {"agree": 4, "disagree": 0}, "on_each_pair's_order": {"agree": 5, "disagree": 0, "too_close_to_tell": 1}, "mean_difference": -0.113, "mean_absolute_difference_as_percent_of_the_mean_size": 0.1, "mean_absolute_difference_in_changes_between_members_as_percent_of_their_mean_size": 1.1}, "PBEsol against r²SCAN": {"on_each_member's_sign": {"agree": 4, "disagree": 0}, "on_each_pair's_order": {"agree": 5, "disagree": 0, "too_close_to_tell": 1}, "mean_difference": 0.0375, "mean_absolute_difference_as_percent_of_the_mean_size": 0.1, "mean_absolute_difference_in_changes_between_members_as_percent_of_their_mean_size": 6.2}}}, {"quantity": "shift of the named atom's line from the free molecule's, in eV", "methods_and_checks": ["Plane-wave PAW DFT in VASP 6.6.1, as the difference of total energies with and without a core hole, corrected on a surface for the hole's periodic images. Each functional takes the same structure, which r²SCAN+rVV10 in our DFT code relaxed, mostly from a learned potential's proposal. Each element's binding energies are tied to one measured line, so the functionals' agreement on their size shows little, and it's their changes between members that test them. The runs have a frozen core, and on our test molecules r²SCAN's 2p shifts of Al, Si, P and S were on average 6 to 7% larger than all-electron PySCF's, by up to 0.6 eV, and some metals' were off by as large a share or more. A small shift whose initial- and final-state parts nearly cancel can be off by a larger one. A member with unlike atoms of an element gives the sort that its note names. Unless the quantity names an element, that atom can be of another element from one member to the next, as the one that binds comes first. Outside metals each face has its own zero, its vacuum level, so a change of binding energy between faces includes that of their potentials, and spectra wouldn't show it as it stands. Members can differ in their site and coverage, and their own records have the known errors."], "members": [{"member": "BH3", "note": "1s of B in BH3, bonded to 3 H, and to O of the surface; counted from free BH3's B bonded to 3 H; its sort is unchecked against measurements", "r²SCAN": -4.37, "HSE06": -4.36, "PBEsol": -4.56}, {"member": "BF3", "note": "1s of B in BF3, bonded to 3 F, and to O of the surface; counted from free BF3's B bonded to 3 F; its sort is unchecked against measurements", "r²SCAN": -3.83, "HSE06": -3.88, "PBEsol": -3.85}, {"member": "BCl3", "note": "1s of B in BCl3, bonded to 3 Cl, and to O of the surface; counted from free BCl3's B bonded to 3 Cl; its sort is unchecked against measurements", "r²SCAN": -2.35, "HSE06": -2.43, "PBEsol": -2.37}, {"member": "BMe3", "note": "1s of B in BMe3, bonded to 3 C, and to O of the surface; counted from free BMe3's B bonded to 3 C; its sort is unchecked against measurements", "r²SCAN": -2.42, "HSE06": -2.46, "PBEsol": -2.47}], "agreement": {"margin": 0.1, "all methods": {"on_each_member's_sign": {"agree": 4, "disagree": 0}, "on_each_pair's_order": {"agree": 5, "disagree": 0, "too_close_to_tell": 1}}, "HSE06 against r²SCAN": {"on_each_member's_sign": {"agree": 4, "disagree": 0}, "on_each_pair's_order": {"agree": 5, "disagree": 0, "too_close_to_tell": 1}, "mean_difference": -0.04, "mean_absolute_difference_as_percent_of_the_mean_size": 1.4, "mean_absolute_difference_in_changes_between_members_as_percent_of_their_mean_size": 3.7}, "PBEsol against r²SCAN": {"on_each_member's_sign": {"agree": 4, "disagree": 0}, "on_each_pair's_order": {"agree": 5, "disagree": 0, "too_close_to_tell": 1}, "mean_difference": -0.07, "mean_absolute_difference_as_percent_of_the_mean_size": 2.2, "mean_absolute_difference_in_changes_between_members_as_percent_of_their_mean_size": 7.2}}}]}